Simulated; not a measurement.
{"material": "Au(001) on In₂O₃(110) (bixbyite structure)", "family": "metal films on oxides and halides", "design": {"metal": "Au(001)", "substrate": "In2O3(110)"}, "interface": "Au(001) on In₂O₃(110) (bixbyite structure)", "metal_structure": "fcc", "model": "A clean film on a clean face, at 0 K. It is strained to a common cell with at least six of its atoms to a layer, and never to a smaller one or a multiple of that, even where the two lattices match, so it usually meets the face at many different sites. The work of adhesion is the work to part them, or twice the metal's surface energy if that is less. The contact angle follows from it by the Young–Dupré equation.", "method": "r²SCAN+rVV10 with PAW at 450 eV, in the DFT code. The learned potential PET-MAD searched for the face's reconstruction and the film's placing, and DFT relaxed the lowest that it found, with the ceramic's lower half held and the film's outer layers rigid. There is no dipole correction. Each material's crystal and surface energy, and an insulator's band edges, were calculated once beforehand, and aren't among this design's timed runs.", "check_against_measurements": {"summary": "The work of adhesion was compared with published wetting, mostly read at second hand (Harding 1970, Ogino 1973, Li 1992, Gladkikh 2015, and others). Nearly all is of liquid drops, whose works were divided by 0.78, the median ratio of the liquids' measured tensions to the calculated surface energies. On 46 pairs, changes were 0.73 J/m² off, against 0.84 for predicting none, but changes of substrate alone were no better than predicting none, and Fe, Co and Ni on silica came out about 1 J/m² too low. So the least change is supported only for a change of metal. A single contact angle, fitted to all pairs, does better, at 0.60. Pairs that reacted in the laboratory were left out, though some are allowed here, such as Ti on MgO. The angle was not scored, and the height and the barrier are unchecked. Three pairs that were found later, on Y₂O₃ and BaTiO₃, were missed by 0.4 to 0.6 J/m², and leave those figures nearly as they are. Only 16 of the listed crystals were compared, so the rest are unchecked, as are films of Sb, Bi and compounds.", "properties": {"work of adhesion": {"bar": "missed, with an error in a change of 0.73 J/m² where at most 0.45 was allowed, and 73% of signs right where 80% were needed", "least_change_taken_as_resolved": "0.8 J/m²"}}, "failed": {"a work of adhesion's change between two substrates": "an error in a change of 0.68 J/m², against a bar of 0.45 and 0.60 for predicting no change"}}, "warnings": ["A barrier below about 1 eV may be no barrier at all, since r²SCAN's Fermi level stops near its own conduction edge, which lies up to 0.8 eV below HSE06's."], "work_of_adhesion_J_per_m2": 1.25, "work_to_part_J_per_m2": 1.25, "work_to_part_before_sides_relax_J_per_m2": 1.44, "work_to_part_by_PET_MAD_J_per_m2": 0.77, "contact_angle_degrees": 96, "metal_surface_energy_J_per_m2": 1.39, "ceramic_surface_energy_mean_of_both_faces_J_per_m2": 1.53, "first_layer_above_highest_ceramic_atom_angstrom": 2.24, "first_layer_to_nearest_ceramic_atom": {"Au–O": {"least_angstrom": 2.29, "mean_angstrom": 2.79}, "Au–In": {"least_angstrom": 2.64, "mean_angstrom": 3.09}}, "area_angstrom2": 72.5, "film_principal_strains": [0.0085, -0.0492], "angle_as_laid_between_film_shortest_in_plane_bond_and_face_shortest_repeat_degrees": 0.0, "k_mesh": [3, 3, 1], "electron_barrier_with_HSE06_edges_eV": 0.47, "ceramic_HSE06_gap_on_its_mesh_eV": 2.65, "barrier_range_over_the_middle_atoms_eV": 0.22, "barrier_definition": "The bulk's HSE06 conduction edge, lined up on the electrostatic potential at the slab's middle atoms, less the slab's r²SCAN+rVV10 Fermi level. The range is the span of those atoms' line-ups. That span is between single sites of a thin, relaxed slab, and isn't the mean's error. In 101 test designs the innermost atoms alone moved the mean by at most about 0.25 eV.", "bulk_HSE06_and_r2SCAN_edges_seconds_on_16_CPUs": 905, "structure_relaxed_by_PET_MAD": {"cell_angstrom": [[-2.924, 8.27, 0.0], [-8.772, 0.0, 0.0], [0.0, 0.0, 32.695]], "elements": ["O", "O", "In", "O", "In", "In", "O", "In", "O", "O", "In", "O", "O", "O", "In", "In", "O", "O", "O", "In", "O", "O", "In", "O", "In", "In", "O", "In", "O", "O", "In", "O", "O", "O", "In", "In", "O", "O", "O", "In", "O", "O", "In", "O", "In", "In", "O", "In", "O", "O", "In", "O", "O", "O", "In", "In", "O", "O", "O", "In", "O", "O", "In", "O", "In", "In", "O", "In", "O", "O", "In", "O", "O", "O", "In", "In", "O", "O", "O", "In", "Au", "Au", "Au", "Au", "Au", "Au", "Au", "Au", "Au", "Au", "Au", "Au", "Au", "Au", "Au", "Au", "Au", "Au", "Au", "Au", "Au", "Au", "Au", "Au", "Au", "Au", "Au", "Au", "Au", "Au", "Au", "Au", "Au", "Au", "Au", "Au"], "positions_angstrom": [[-2.297, 0.1, 5.5], [-5.029, 2.054, 5.558], [-7.102, 1.827, 5.794], [-2.67, 5.756, 5.714], [-7.319, 8.248, 5.914], [-10.227, 4.133, 5.922], [-9.108, 2.392, 5.707], [-4.64, 6.4, 6.093], [-6.766, 6.178, 6.046], [-9.488, 8.102, 6.023], [-1.639, 1.166, 7.237], [-9.19, 5.175, 7.426], [-6.83, 2.932, 7.524], [-2.48, 3.176, 7.482], [-4.596, 2.817, 7.577], [-10.438, 6.943, 7.495], [-4.889, 4.915, 7.729], [-3.763, 0.78, 7.808], [-3.724, 7.526, 7.733], [-7.096, 5.075, 7.827], [-9.633, 8.266, 9.02], [-0.692, 1.842, 9.082], [-10.03, 3.982, 9.168], [-6.516, 6.555, 9.336], [-7.315, 2.078, 9.428], [-4.37, 6.202, 9.388], [-2.23, 5.849, 9.417], [-4.593, 0.147, 9.639], [-5.168, 2.296, 9.661], [-7.938, 4.162, 9.713], [-10.425, 7.364, 10.9], [-4.986, 4.893, 11.02], [-2.061, 3.374, 11.035], [-3.862, 7.481, 11.066], [-1.264, 1.314, 11.177], [-7.112, 5.449, 11.177], [-3.351, 0.905, 11.279], [-7.818, 1.244, 11.336], [-8.344, 7.261, 11.34], [-4.188, 2.961, 11.419], [-8.076, 4.24, 12.661], [-10.736, 6.229, 12.705], [-4.185, 6.063, 12.722], [-5.411, 1.905, 12.93], [-1.458, 4.124, 12.988], [-4.376, -0.003, 12.971], [-6.273, 6.356, 13.037], [-7.5, 2.194, 13.229], [-0.942, 2.022, 13.249], [-3.611, 4.019, 13.315], [-7.502, 5.294, 14.512], [-3.338, 1.007, 14.631], [-3.872, 7.03, 14.617], [-8.334, 7.362, 14.678], [-10.419, 6.947, 14.731], [-4.583, 2.817, 14.773], [-7.817, 0.79, 14.918], [-9.621, 4.866, 14.957], [-6.696, 3.365, 14.954], [-1.253, 0.893, 15.017], [-3.757, 4.135, 16.277], [-6.493, 5.999, 16.258], [-7.092, 8.131, 16.332], [-9.476, 2.394, 16.567], [-4.356, 6.212, 16.571], [-7.306, 2.059, 16.621], [-5.156, 1.698, 16.644], [-1.658, 4.259, 16.866], [-10.983, 6.418, 16.793], [-2.065, -0.019, 16.938], [-4.638, 3.265, 18.087], [-7.952, 0.746, 18.253], [-7.827, 7.477, 18.262], [-6.723, 3.404, 18.157], [-7.098, 5.448, 18.252], [-1.257, 1.279, 18.356], [-9.232, 5.061, 18.483], [-4.857, 5.456, 18.574], [-2.619, 2.944, 18.575], [-9.913, 7.168, 18.416], [-4.985, 8.746, 20.826], [-5.966, 11.627, 20.814], [-8.568, 10.642, 20.81], [-11.158, 9.734, 20.783], [-6.937, 14.371, 20.578], [-9.526, 13.42, 21.019], [-12.101, 12.47, 20.694], [-7.608, 7.941, 20.758], [-13.145, 15.224, 21.045], [-3.233, 7.848, 23.001], [-4.162, 10.645, 22.917], [-6.759, 9.704, 22.944], [-9.369, 8.82, 23.002], [-5.167, 13.339, 22.972], [-7.724, 12.443, 22.973], [-10.364, 11.53, 22.96], [-8.732, 15.241, 22.99], [-11.333, 14.296, 23.026], [-4.984, 8.77, 25.145], [-5.959, 11.527, 25.145], [-8.558, 10.608, 25.145], [-11.157, 9.689, 25.145], [-6.934, 14.283, 25.145], [-9.532, 13.364, 25.145], [-12.131, 12.445, 25.145], [-7.583, 7.851, 25.145], [-13.106, 15.202, 25.145], [-3.197, 7.851, 27.195], [-4.172, 10.608, 27.195], [-6.771, 9.689, 27.195], [-9.37, 8.77, 27.195], [-5.147, 13.364, 27.195], [-7.746, 12.445, 27.195], [-10.345, 11.526, 27.195], [-8.72, 15.202, 27.195], [-11.319, 14.283, 27.195]]}, "structure_relaxed_by_DFT": {"cell_angstrom": [[-2.924, 8.27, 0.0], [-8.772, 0.0, 0.0], [0.0, 0.0, 32.695]], "elements": ["O", "O", "In", "O", "In", "In", "O", "In", "O", "O", "In", "O", "O", "O", "In", "In", "O", "O", "O", "In", "O", "O", "In", "O", "In", "In", "O", "In", "O", "O", "In", "O", "O", "O", "In", "In", "O", "O", "O", "In", "O", "O", "In", "O", "In", "In", "O", "In", "O", "O", "In", "O", "O", "O", "In", "In", "O", "O", "O", "In", "O", "O", "In", "O", "In", "In", "O", "In", "O", "O", "In", "O", "O", "O", "In", "In", "O", "O", "O", "In", "Au", "Au", "Au", "Au", "Au", "Au", "Au", "Au", "Au", "Au", "Au", "Au", "Au", "Au", "Au", "Au", "Au", "Au", "Au", "Au", "Au", "Au", "Au", "Au", "Au", "Au", "Au", "Au", "Au", "Au", "Au", "Au", "Au", "Au", "Au", "Au"], "positions_angstrom": [[-2.297, 0.1, 5.5], [-5.029, 2.054, 5.558], [-7.102, 1.827, 5.794], [-2.67, 5.756, 5.714], [-7.319, 8.248, 5.914], [-10.227, 4.133, 5.922], [-9.108, 2.392, 5.707], [-4.64, 6.4, 6.093], [-6.766, 6.178, 6.046], [-9.488, 8.102, 6.023], [-1.639, 1.166, 7.237], [-9.19, 5.175, 7.426], [-6.83, 2.932, 7.524], [-2.48, 3.176, 7.482], [-4.596, 2.817, 7.577], [-10.438, 6.943, 7.495], [-4.889, 4.915, 7.729], [-3.763, 0.78, 7.808], [-3.724, 7.526, 7.733], [-7.096, 5.075, 7.827], [-9.633, 8.266, 9.02], [-0.692, 1.842, 9.082], [-10.03, 3.982, 9.168], [-6.516, 6.555, 9.336], [-7.315, 2.078, 9.428], [-4.37, 6.202, 9.388], [-2.23, 5.849, 9.417], [-4.593, 0.147, 9.639], [-5.168, 2.296, 9.661], [-7.938, 4.162, 9.713], [-10.425, 7.364, 10.9], [-4.986, 4.893, 11.02], [-2.061, 3.374, 11.035], [-3.862, 7.481, 11.066], [-1.264, 1.314, 11.177], [-7.112, 5.449, 11.177], [-3.351, 0.905, 11.279], [-7.818, 1.244, 11.336], [-8.344, 7.261, 11.34], [-4.188, 2.961, 11.419], [-8.076, 4.24, 12.65], [-10.735, 6.227, 12.692], [-4.183, 6.062, 12.727], [-5.412, 1.906, 12.918], [-1.457, 4.123, 12.994], [-4.374, -0.003, 12.976], [-6.271, 6.354, 13.023], [-7.498, 2.195, 13.233], [-0.942, 2.021, 13.238], [-3.611, 4.015, 13.302], [-7.504, 5.294, 14.511], [-3.33, 1.006, 14.613], [-3.868, 7.032, 14.601], [-8.333, 7.358, 14.666], [-10.417, 6.947, 14.732], [-4.579, 2.817, 14.771], [-7.808, 0.788, 14.896], [-9.622, 4.866, 14.945], [-6.695, 3.367, 14.936], [-1.243, 0.896, 15.015], [-3.757, 4.138, 16.25], [-6.485, 6.003, 16.238], [-7.082, 8.137, 16.324], [-9.462, 2.394, 16.538], [-4.348, 6.214, 16.564], [-7.294, 2.061, 16.618], [-5.143, 1.706, 16.621], [-1.654, 4.254, 16.869], [-10.98, 6.417, 16.78], [-2.053, -0.012, 16.914], [-4.619, 3.274, 18.074], [-7.936, 0.733, 18.201], [-7.815, 7.485, 18.234], [-6.708, 3.408, 18.143], [-7.078, 5.455, 18.238], [-1.24, 1.278, 18.341], [-9.202, 5.066, 18.437], [-4.847, 5.458, 18.542], [-2.59, 2.956, 18.52], [-9.897, 7.16, 18.403], [-4.977, 8.706, 20.79], [-5.987, 11.574, 20.788], [-8.589, 10.639, 20.737], [-11.185, 9.742, 20.746], [-6.906, 14.329, 20.58], [-9.536, 13.429, 20.97], [-12.118, 12.475, 20.686], [-7.612, 7.936, 20.733], [-13.15, 15.272, 21.013], [-3.232, 7.864, 22.98], [-4.174, 10.65, 22.86], [-6.758, 9.702, 22.878], [-9.368, 8.846, 22.938], [-5.182, 13.354, 22.891], [-7.739, 12.433, 22.91], [-10.373, 11.532, 22.894], [-8.736, 15.24, 22.925], [-11.344, 14.301, 22.967], [-4.993, 8.779, 25.046], [-5.968, 11.536, 25.046], [-8.567, 10.617, 25.046], [-11.166, 9.698, 25.046], [-6.942, 14.293, 25.046], [-9.542, 13.374, 25.046], [-12.14, 12.455, 25.046], [-7.592, 7.86, 25.046], [-13.115, 15.212, 25.046], [-3.206, 7.86, 27.096], [-4.181, 10.617, 27.096], [-6.78, 9.698, 27.096], [-9.379, 8.779, 27.096], [-5.156, 13.374, 27.096], [-7.755, 12.455, 27.096], [-10.354, 11.536, 27.096], [-8.729, 15.212, 27.096], [-11.328, 14.293, 27.096]]}, "run_times": ["search of a film's placings with PET-MAD (116 atoms): 73 s on 16 vCPUs (Intel Xeon).", "r²SCAN+rVV10 relaxation of a slab, 5 runs (36 to 116 atoms): 36 to 279 s each on 16 vCPUs (AMD EPYC).", "r²SCAN+rVV10 levels of a slab (116 atoms): 130 s on 16 vCPUs (AMD EPYC)."]}